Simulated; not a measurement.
{"formula": "Cs2PtVS4", "space_group": "Fddd", "property": "relaxed structure and formation energy", "method": {"name": "r²SCAN+rVV10", "program": "dft"}, "notes": ["A learned potential took the relaxation's first steps, and DFT finished it. No distortion of lower symmetry was looked for, except any that an order of spins or orbitals brings, so the crystal may be unstable against one.", "The values with spin–orbit coupling rest on a further run, with no atom moved and the spins started along c. All the others leave it out.", "The hull is built from a list of measured and predicted phases of these elements, in the same method. Most of those were relaxed by a learned potential and then loosely by DFT, which in a few left the potential's cell as it was.", "In our tests the cohesive energies of 22 transition metals missed by 0.4 eV per atom on average, and a compound carries its elements' errors in proportion.", "The formation energy is relative to bcc Cs, fcc Pt, bcc V and orthorhombic S₈.", "Our list of phases has no other structure of this formula, so none was compared.", "r²SCAN+rVV10 can choose the wrong magnetic order, or give one to a crystal that really has none."], "caution": "Some of these results are doubtful; see the notes after them.", "values": {"formation_energy_eV_per_atom": -1.113, "energy_above_hull_meV_per_atom": 101, "cohesive_energy_eV_per_atom": 4.23, "band_gap_eV": 0.07, "gap_is_direct": false, "least_direct_gap_eV": 0.23, "density_g_per_cm3": 4.67, "volume_Å3_per_atom": 28.42, "magnetic_order": "antiferromagnetic", "kind_of_order_is_decided_in_this_method": true, "net_moment_μB_per_formula_unit": 0.0, "formation_energy_with_spin_orbit_eV_per_atom": -1.109, "band_gap_with_spin_orbit_eV": 0.06, "dimensions_of_bonding": 3, "is_polar": false, "nearest_neighbours_Å": {"V–S": 2.19, "Pt–S": 2.36, "Cs–S": 3.47}, "neighbours": {"Cs": "8 S at 3.47 to 3.68 Å", "Pt": "4 S at 2.36 Å and 2 V at 2.79 Å [PtS₄ tetrahedron, angles 99 to 119°]", "V": "4 S at 2.19 Å and 2 Pt at 2.79 Å [VS₄ tetrahedron, angles 105 to 114°]", "S": "1 V at 2.19 Å, 1 Pt at 2.36 Å (V–S–Pt 75°) and 4 Cs at 3.47 to 3.68 Å"}, "lowest_mixture_of_other_formulas": [{"formula": "Cs3VS4", "space_group": "Pnma", "share_of_atoms": 0.667, "formation_energy_eV_per_atom": -1.453, "structure_is_from": "the Materials Project"}, {"formula": "PtS", "space_group": "P4_2/mmc", "share_of_atoms": 0.228, "formation_energy_eV_per_atom": -0.518, "structure_is_from": "the Materials Project"}, {"formula": "V3S4", "space_group": "C2/m", "share_of_atoms": 0.092, "formation_energy_eV_per_atom": -1.323, "structure_is_from": "the Materials Project"}, {"formula": "VPt5", "space_group": "Cmmm", "share_of_atoms": 0.013, "formation_energy_eV_per_atom": -0.389, "structure_is_from": "Alexandria"}], "energy_above_that_mixture_meV_per_atom": 101}, "structure": {"origin_choice": 2, "cell": {"a": 5.573, "b": 14.037, "c": 23.251}, "sites": [["Cs", "16g", 0.125, 0.125, 0.3007], ["Pt", "8a", 0.125, 0.125, 0.125], ["V", "8b", 0.125, 0.125, 0.625], ["S", "32h", 0.1003, 0.2796, 0.8235]], "relaxed_in": "r²SCAN+rVV10", "before_relaxation": {"source": "a calculated one from the Alexandria database", "space_group": "Fddd", "origin_choice": 2, "cell": {"a": 5.659, "b": 14.236, "c": 24.271}, "sites": [["Cs", "16g", 0.125, 0.125, 0.2997], ["Pt", "8a", 0.125, 0.125, 0.125], ["V", "8b", 0.125, 0.125, 0.625], ["S", "32h", 0.0995, 0.2827, 0.8244]]}}, "notes_on_the_results": {"notes": ["Through its 4 S, Pt shares edges with 2 V. Through its 4 S, V shares edges with 2 Pt. That count leaves out Cs.", "The band gap is indirect, from a point near k = (0.57, 0, 0) to the zone-boundary point k = (0, 0, 1). The least direct gap lies at the zone-boundary point k = (0, 0, 1). Here k is in the reciprocal axes of the conventional cell.", "Spin–orbit coupling changes the gap by at most a third, and on average narrows the direct gaps by under a third of the least one, so the bands are taken not to be inverted by it.", "In r²SCAN+rVV10, a gap as narrow as this crystal's is often half the real one, or less."], "on_the_method": {"known_error": "On compounds with a large volume per atom in our tests, it missed measured formation enthalpies by 0.06 eV per atom and volumes by 1.7% on average. Its competing phases and elements may have used any of our builds. Put on one zero, their energies agreed within 0.13 meV per atom in nine of ten, but about one magnetic run in fifty ended in another state."}}, "run_times": {"relaxation_and_ground_state": ["The learned potential PET-OMat, first guess at the structure, which DFT may not use (16 atoms): 10 s on 4 vCPUs (AMD EPYC).", "r²SCAN+rVV10 single point, 2 runs (16 atoms): 21 s (80 k-points, light settings) and 44 s (20 k-points, spin-polarised) on 4 vCPUs (Intel Xeon).", "r²SCAN+rVV10 single point, 8 runs (spin-polarised): from 15 s (16 atoms, 80 k-points, light settings) to 84 s (32 atoms, 60 k-points, light settings) on 16 vCPUs, summing to 5.3 min.", "r²SCAN+rVV10 relaxation, 2 runs (16 atoms, 80 k-points, spin-polarised, 5 steps): 51 to 53 s each on 16 vCPUs (Intel Xeon).", "r²SCAN+rVV10 single point with band energies, 3 runs (16 atoms, spin-polarised): from 44 s (81 k-points, bands at 10 k-points) to 3.3 min (225 k-points, bands at 132 k-points) on 16 vCPUs (Intel Xeon), summing to 5.1 min.", "r²SCAN+rVV10+SOC single point with band energies, 2 runs (16 atoms, 81 k-points): 53 s (with a search for the band edges over many further k-points) and 98 s (bands at 10 k-points) on 16 vCPUs.", "Together these used 4.0 vCPU-hours."]}}